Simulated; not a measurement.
{"subject": "A step of wet etching: the Si–H bond of Si(BH₃⁻)(SiH₃)(OH)–H, attacked in water by H₂O₂, as an oxidant, with 3 further water molecules", "context": "The cluster is a free molecule that stands for one site of silicon with boron, with no lattice to hold it. The etchant is met in peroxide baths. Clusters and etchants are crossed systematically, so this needn't be a workable etch, and one step's rate isn't a film's etch rate.", "cluster_smiles": "[BH3-][Si:1](O)([SiH3])[H:2]", "etchant_smiles": "[OH:3][OH:4]", "numbered_atoms": "1 is the centre, 2 leaves it, and 3 or an atom like it attacks, and parts from 4. Protons on N, O, S and halogens are free to move, so the names are of the starting forms.", "total_charge": -1, "method": {"search": "A learned potential (OrbMol-v2), with a correction for the solvent that we fitted to DFT, searched at random for the complexes, intermediates and saddles, with protons passing directly or by way of the other molecules. It kept only paths on which the named etchant breaks the named bond, though a water may bind the centre too, and which leave the cluster's other bonds whole. So an attack by another of the molecules, on another bond or on a capping group may be faster. Most of that search ran on a quicker network that we taught to copy the potential, which then refined the lowest. A further search sought only a 1,2-shift, in which the oxidant's O binds one end of the bond, and the other end moves on to it as the oxidant splits. All structures are closed shells, so no path by way of radicals, or of the solid's own electrons and holes, was searched.", "structures_and_vibrations": "B3LYP-D4 in PySCF, in a C-PCM continuum of water with SMD's radii (but at least 2 Å for metals), then converged the lowest candidates, followed each saddle downhill to both its ends by relaxations in short steps, and gave the vibrations, by differences of its forces. Its basis is def2-SVP on H to F, and def2-TZVP on heavier atoms without the main groups' f functions, with diffuse functions on N, chalcogens and halogens. Every structure, vibration and energy here is from DFT or beyond. ", "energies": "Final energies are single points by PySCF, in the def2-TZVPD basis with density fitting, in SMD's continuum of water at 25 °C, with SMD18's radii for Br and I and at least 2 Å for each metal. Elements past Kr have def2's scalar-relativistic core potentials, and there is no other relativity, no spin–orbit coupling and no counterpoise correction. The second continuum is C-PCM, with 1.2 times the van der Waals radii (1.32 Å for H, and at least 2.4 Å for metals) and no surface tensions. The values in a vacuum are on the same structures. There most ions with two or more negative charges don't bind their last electrons, which only the basis holds in. CCSD(T) is a composite estimate of its basis limit in a vacuum, with ωB97M-V's solvation energy added: Hartree–Fock in quadruple zeta, MP2's correlation extrapolated from triple and quadruple zeta (both by PySCF), and Psi4's DLPNO-CCSD(T) less its local MP2 in triple zeta, with its normal cut-offs, but for a tight one on pairs and looser ones on triples. The bases are jun-cc-pV(n+d)Z for H, B to F and Al to Cl, cc-pwCVnZ for the d block, and aug-cc-pwCVnZ less its highest diffuse shell for the heavier p block, with core potentials from Cu on. The d block's outer cores and the heavier p block's d shells are correlated, and other cores are frozen. On 14 small reactions of ours, the local approximation was 0.014 eV (0.6% of their mean size) from canonical CCSD(T) on average, and at most 0.04 eV (3%), and bound every complex a little too weakly.", "charges_and_bond_orders": "Charges, Wiberg's bond orders (both in intrinsic atomic orbitals) and frontier levels are ωB97M-V's in SMD. Atoms are numbered by their lines in that point's own structure, and angles are in degrees.", "free_energies": "A free energy adds to each method's energy the zero-point and thermal terms of a rigid rotor and harmonic oscillator, with Grimme's free-rotor entropy for soft modes, at 1 mol/L. Each state is the lowest arrangement that was found for it, with no symmetry number or entropy of conformers, so values are for one bond. Changes of conformer and of hydrogen bonds, the moves of protons away from an intermediate's centre or within the reactants' and products' complexes, and a metal's uptake of water are all taken to be fast.", "barriers_and_rates": "The barrier is the largest rise in free energy along the path, from the separate reactants, their complex, or any intermediate that is reached before that rise's top. B3LYP-D4, with estimated thermal terms, judges which minima off the path are so reached. But where such a minimum seemed deep enough to raise the barrier, and its way in lay within about 30 kJ/mol of that top, ωB97M-V at 25 °C settles it for all methods. Every method's barrier is along the path that is lowest by ωB97M-V, which needn't be its own lowest. Rates are Eyring's, with no tunnelling or recrossing. The continuum is that of pure water at 25 °C at every temperature, which is a rough stand-in for a hot or concentrated bath, and its own entropy is counted in the energy. Bringing molecules together costs a gas's entropy here, so a barrier from the separate reactants probably grows too fast with temperature, by roughly 15 kJ/mol in 100 K, and these rates give no reliable activation energy."}, "known_errors": "These calculations missed their check against measurements, in every method. On 31 measured rates of molecules in water, ωB97M-V's barriers are 13 kJ/mol (17%) off on average, which is over a hundredfold in rate. It orders 49 of 53 clearly different pairs of molecules' rates rightly, but its differences are about as far off as the measured ones are large. Against 19 etch rates of Si, Ge and their compounds, each taken as one site's barrier, it's 27 kJ/mol (30%) off, and orders only 16 of 21 clear pairs rightly, so it doesn't predict selectivities. Its 22 activation energies are 30 kJ/mol (51%) too low on average. No molecule tested an oxidation, fluoride's attack on Si, or any bond of Si or Ge but Si–O, and nothing tested HfO₂, ZrO₂, a low-k film or any III–V compound but AlN. For Si–Si and Si–H bonds, ωB97M-V's barriers are 4 kJ/mol (5%) off on average against five etch rates of silicon, in baths with no oxidant. In our oxidations by peroxides, ωB97M-V is on average 14 kJ/mol (about 12% of the barrier) above CCSD(T) at 100 highest saddles whose O–O is over 1.7 Å, by up to 49, but on average level with it at 292 shorter ones. So a barrier with a long O–O is probably too high, and its choice between two mechanisms with unlike O–O lengths is unreliable. The products' complex is the lowest oxidised form that was found, which may lie further steps beyond the last saddle. In our own tests, three new searches in place of the one, with an earlier and less thorough way of following them up, moved 102 barriers by 4 kJ/mol (6%) on average, 13 of them by over 10, and by at most 26. Converging and vibrating the structures again in a triple-zeta basis on every atom moved 21 smaller cases' barriers by 1.2 kJ/mol (1.4%) on average, and by at most 4. The forces leave out the grid's response. Adding it, on a finer grid, moved 34 structures' free energies by 0.3 kJ/mol on average (0.4% of a typical barrier), and by at most 3.", "separate_reactants": {"about": "The zero of every level is the cluster alone at 1 mol/L, and the etchant together with its waters at 1 mol/L, each in the continuum.", "cluster": {"centre": "Si2", "centre's_charge": 0.83, "centre's_neighbours": [{"atoms": "Si2–H8", "group": "H, which leaves", "length_ang": 1.51, "bond_order": 0.88, "charge": -0.21}, {"atoms": "Si2–B1", "group": "BH₃", "length_ang": 1.994, "bond_order": 1.03, "charge": -0.74, "angle_from_the_leaving_atom": 116}, {"atoms": "Si2–O3", "group": "OH", "length_ang": 1.709, "bond_order": 0.7, "charge": -0.93, "hydrogen_bonds_accepted": 0, "angle_from_the_leaving_atom": 105}, {"atoms": "Si2–Si4", "group": "SiH₃", "length_ang": 2.369, "bond_order": 0.94, "charge": 0.29, "angle_from_the_leaving_atom": 102}], "highest_filled_eV": -8.387, "lowest_empty_eV": 0.977}, "etchant_with_its_waters": {"molecules": "H₂O₂ + 3 H₂O", "highest_filled_eV": -10.452}}, "mechanism": "oxidation in one step", "lowest_path_found": [{"point": "the reactants' complex", "molecules": "BSi₂H₈O⁻ + H₂O₂ + 3 H₂O", "free_energy_at_25_C_kJ_per_mol": {"ωB97M-V": 24.6, "PBE0-D3(BJ)": 19.0, "r²SCAN-D4": 18.4, "LC-ωPBE-D3(BJ)": 25.8, "CCSD(T)": 27.5, "ωB97M-V in C-PCM": 21.5}, "energy_without_thermal_terms_by_ωB97M-V_kJ_per_mol": -36.2, "centre": "Si2", "centre's_charge": 0.8, "centre's_neighbours": [{"atoms": "Si2–H5", "group": "H, which leaves", "length_ang": 1.505, "bond_order": 0.9, "charge": -0.19}, {"atoms": "Si2–B1", "group": "BH₃", "length_ang": 1.996, "bond_order": 1.02, "charge": -0.73, "angle_from_the_leaving_atom": 115}, {"atoms": "Si2–O3", "group": "OH", "length_ang": 1.721, "bond_order": 0.67, "charge": -0.86, "hydrogen_bonds_accepted": 1, "angle_from_the_leaving_atom": 104}, {"atoms": "Si2–Si4", "group": "SiH₃", "length_ang": 2.366, "bond_order": 0.95, "charge": 0.3, "angle_from_the_leaving_atom": 103}]}, {"point": "saddle 1", "what": "Between the two ends of its descents, Si2–O7 forms, H5–O7 forms, Si2–H5 breaks, O6–O7 breaks, H19 moves from O7 to O8, H21 moves from O8 to O9, H23 moves from O9 to O10 and H25 moves from O10 to O6.", "unstable_mode_per_cm": "846i", "that_mode_mostly_changes": ["H5–O7", "Si2–H5"], "free_energy_at_25_C_kJ_per_mol": {"ωB97M-V": 142.7, "PBE0-D3(BJ)": 111.3, "r²SCAN-D4": 71.2, "LC-ωPBE-D3(BJ)": 165.4, "CCSD(T)": 126.5, "ωB97M-V in C-PCM": 138.9}, "energy_without_thermal_terms_by_ωB97M-V_kJ_per_mol": 93.0, "centre": "Si2", "centre's_charge": 0.87, "centre's_neighbours": [{"atoms": "Si2–H5", "group": "H, which leaves", "length_ang": 1.606, "bond_order": 0.61, "charge": -0.09}, {"atoms": "Si2–B1", "group": "BH₃", "length_ang": 1.997, "bond_order": 1.0, "charge": -0.74, "angle_from_the_leaving_atom": 111}, {"atoms": "Si2–O3", "group": "OH", "length_ang": 1.679, "bond_order": 0.75, "charge": -0.93, "hydrogen_bonds_accepted": 0, "angle_from_the_leaving_atom": 103}, {"atoms": "Si2–Si4", "group": "SiH₃", "length_ang": 2.364, "bond_order": 0.95, "charge": 0.34, "angle_from_the_leaving_atom": 99}, {"atoms": "Si2–O7", "group": "OH(O)", "length_ang": 2.956, "bond_order": 0.08, "charge": -0.46, "hydrogen_bonds_accepted": 0, "angle_from_the_leaving_atom": 15}], "other_changing_bonds": [{"atoms": "H5–O7", "length_ang": 1.472, "bond_order": 0.25}, {"atoms": "O6–O7", "length_ang": 1.758, "bond_order": 0.68}]}, {"point": "the products' complex", "molecules": "BSi₂H₈O₂⁻ + 4 H₂O", "free_energy_at_25_C_kJ_per_mol": {"ωB97M-V": -419.8, "PBE0-D3(BJ)": -416.2, "r²SCAN-D4": -420.4, "LC-ωPBE-D3(BJ)": -419.3, "CCSD(T)": -426.1, "ωB97M-V in C-PCM": -422.6}, "energy_without_thermal_terms_by_ωB97M-V_kJ_per_mol": -481.7, "centre": "Si2", "centre's_charge": 1.15, "centre's_neighbours": [{"atoms": "Si2–H5", "group": "H(O), which leaves", "length_ang": 4.397, "bond_order": 0, "charge": 0.41}, {"atoms": "Si2–B1", "group": "BH₃", "length_ang": 1.986, "bond_order": 1.0, "charge": -0.78}, {"atoms": "Si2–O3", "group": "OH", "length_ang": 1.704, "bond_order": 0.7, "charge": -0.89, "hydrogen_bonds_accepted": 1}, {"atoms": "Si2–Si4", "group": "SiH₃", "length_ang": 2.374, "bond_order": 0.92, "charge": 0.28}, {"atoms": "Si2–O8", "group": "OH", "length_ang": 1.699, "bond_order": 0.71, "charge": -0.9, "hydrogen_bonds_accepted": 1}]}], "barrier": {"at_25_C_kJ_per_mol": {"ωB97M-V": 142.7, "PBE0-D3(BJ)": 111.3, "r²SCAN-D4": 71.2, "LC-ωPBE-D3(BJ)": 165.4, "CCSD(T)": 126.5, "ωB97M-V in C-PCM": 138.9}, "range_over_the_methods_kJ_per_mol": 94.2, "that_range_as_percent_of_ωB97M-V's_barrier": 66, "by_ωB97M-V_it_runs": "from the separate reactants to saddle 1", "its_parts_by_ωB97M-V_kJ_per_mol": {"energy_in_a_vacuum": 7.0, "the_continuum": 85.9, "zero_point_energy": -2.0, "thermal_enthalpy": -0.8, "minus_T_times_entropy": 52.5}, "the_same_rise_by_the_structures'_B3LYP-D4_kJ_per_mol": 102.9}, "rates": [{"celsius": 25, "barrier_by_ωB97M-V_kJ_per_mol": 142.7, "log10_of_the_rate_per_second_with_1_mol_per_L_of_etchant": {"ωB97M-V": -12.2, "PBE0-D3(BJ)": -6.7, "r²SCAN-D4": 0.3, "LC-ωPBE-D3(BJ)": -16.2, "CCSD(T)": -9.4, "ωB97M-V in C-PCM": -11.5}, "log10_of_the_dilute_rate_constant_from_the_separate_reactants_by_ωB97M-V_L_per_mol_s": -12.2}, {"celsius": 80, "barrier_by_ωB97M-V_kJ_per_mol": 152.9, "log10_of_the_rate_per_second_with_1_mol_per_L_of_etchant": {"ωB97M-V": -9.7, "PBE0-D3(BJ)": -5.1, "r²SCAN-D4": 0.8, "LC-ωPBE-D3(BJ)": -13.1, "CCSD(T)": -7.3, "ωB97M-V in C-PCM": -9.2}}], "net_reaction": {"about": "That bond's reaction with the neutral reagent, between separate molecules in the continuum with no explicit water, each at 1 mol/L but for water, which is pure. The path's own products may differ from these, as by taking up water. Against eight measured equilibria, ωB97M-V's net reactions are 28 kJ/mol (109%) too favourable for the four in which HF replaces a borate's OH, and 6 (47%) off on average for the rest.", "smiles": "OO + [BH3-][SiH](O)[SiH3] >> O + [BH3-][Si](O)(O)[SiH3]", "free_energy_at_25_C_kJ_per_mol": {"ωB97M-V": -432.7, "PBE0-D3(BJ)": -425.0, "r²SCAN-D4": -427.9, "LC-ωPBE-D3(BJ)": -432.8, "CCSD(T)": -443.2, "ωB97M-V in C-PCM": -429.0}, "energy_without_thermal_terms_by_ωB97M-V_kJ_per_mol": -452.1}, "other_saddles_or_held_points": {"about": "These are the structures' own B3LYP-D4 energies, with no thermal terms, above the reactants' complex. None is on the paths above.", "list": [{"between": ["the products' complex", "a side reaction's product"], "is_a_saddle": true, "energy_kJ_per_mol": 112.1, "changing_bonds_ang": ["Si–O 1.97", "Si–H 1.62", "H–O 1.74", "O–O 1.71"]}, {"between": ["the reactants' complex", "the products' complex"], "is_a_saddle": true, "energy_kJ_per_mol": 127.3, "changing_bonds_ang": ["Si–H 1.53", "Si–O 2.06", "H–O 1.87", "O–O 1.61"]}, {"between": ["the products' complex", "an adduct"], "is_a_saddle": true, "energy_kJ_per_mol": 127.8, "changing_bonds_ang": ["Si–H 1.57", "H–O 1.79", "O–O 1.69", "O–H 1.41", "O–H 1.07"]}]}, "starts_in_the_search": 14910, "doubts": ["Some of these results are doubtful; see the notes after them."], "series": ["Si(SiH₃)(OH)R–H, in which what changes is the group R on the centre", "Si(BH₃⁻)(SiH₃)(OH)–H with each etchant"], "structures_ang": {"the separate cluster": ["B -1.675 -0.906 -0.537", "Si 0.063 -0.563 0.377", "O 1.298 -1.595 -0.196", "Si 0.897 1.643 0.146", "H -2.026 -2.075 -0.329", "H -1.552 -0.700 -1.750", "H -2.504 -0.122 -0.055", "H 0.059 -0.744 1.876", "H 2.170 -1.495 0.216", "H 0.012 2.647 0.812", "H 2.261 1.845 0.724", "H 0.996 2.065 -1.284"], "the reactants' complex": ["B -0.377 1.700 -1.121", "Si -0.206 0.050 -2.233", "O -1.123 -1.266 -1.609", "Si 1.998 -0.771 -2.489", "H -0.693 0.191 -3.649", "O -1.321 -1.793 0.968", "O -0.010 -2.297 1.295", "O -1.963 0.820 1.713", "O 1.421 -0.061 1.617", "O -0.002 1.301 3.565", "H 0.306 1.628 -0.097", "H 0.035 2.635 -1.814", "H -1.565 1.885 -0.831", "H -1.121 -2.085 -2.128", "H 2.082 -2.053 -3.254", "H 2.867 0.208 -3.208", "H 2.650 -1.027 -1.172", "H -1.258 -1.626 -0.020", "H 0.528 -1.462 1.432", "H -1.738 -0.121 1.530", "H -1.668 1.281 0.903", "H 1.025 0.397 2.397", "H 1.132 0.491 0.864", "H -0.787 1.177 2.972", "H -0.210 0.801 4.369"], "saddle 1": ["B -2.262 -1.181 1.336", "Si -1.565 0.347 0.255", "O -0.499 1.438 0.957", "Si -3.128 1.744 -0.837", "H -0.762 -0.174 -1.035", "O 2.102 -0.929 -2.323", "O 0.538 -0.516 -1.634", "O 1.045 -1.972 0.602", "O 1.992 0.415 1.573", "O 3.347 0.848 -0.724", "H -2.951 -0.686 2.235", "H -2.952 -1.871 0.583", "H -1.350 -1.850 1.834", "H 0.362 1.082 1.282", "H -4.034 0.942 -1.708", "H -2.481 2.775 -1.699", "H -3.993 2.474 0.136", "H 1.929 -0.554 -3.202", "H 0.724 -1.099 -0.842", "H 0.169 -2.074 1.020", "H 1.461 -1.231 1.101", "H 2.514 0.630 2.360", "H 2.565 0.623 0.786", "H 4.290 0.625 -0.699", "H 2.940 0.193 -1.356"], "the products' complex": ["B -1.136 -2.591 -0.207", "Si -0.058 -1.023 0.362", "O -0.961 0.334 0.856", "Si 1.394 -1.276 2.223", "H 0.018 3.329 0.982", "O 0.489 2.570 1.359", "O -0.689 0.452 -2.930", "O 0.920 -0.479 -0.917", "O 2.502 1.670 -0.259", "O -2.707 1.049 -1.157", "H -1.849 -2.248 -1.159", "H -0.374 -3.501 -0.554", "H -1.840 -2.965 0.739", "H -1.674 0.588 0.218", "H 0.651 -1.664 3.460", "H 2.170 -0.048 2.570", "H 2.401 -2.354 1.990", "H -0.103 1.789 1.195", "H -0.038 0.120 -2.260", "H 1.540 0.264 -0.710", "H -0.279 1.244 -3.310", "H 3.245 1.408 0.306", "H 1.843 2.079 0.358", "H -2.052 0.858 -1.874", "H -3.411 0.395 -1.281"]}, "notes_on_the_results": {"doubts": ["The structures' own method gives a barrier 40 kJ/mol lower, so ωB97M-V's own saddle may lie elsewhere."]}, "run_times": ["search by a learned potential (OrbMol-v2) plus a model of solvation, 3 runs (25 atoms): 246 to 553 s each on 32 vCPUs (Intel Xeon).", "convergence of saddles, with the descents to their ends, by B3LYP-D4 in C-PCM water, in PySCF, 4 runs (25 atoms): 628 to 1,963 s each on 8 vCPUs (AMD EPYC, Intel Xeon).", "relaxation of the lowest candidates by B3LYP-D4 in C-PCM water, in PySCF, 2 runs (25 atoms): 280 to 340 s each on 8 vCPUs (AMD EPYC, Intel Xeon).", "vibrations by B3LYP-D4 in C-PCM water, in PySCF, 3 runs (25 atoms): 422 to 656 s each on 16 vCPUs (AMD EPYC, Intel Xeon).", "def2-TZVPD single points in PySCF, in four functionals in SMD water, and in ωB97M-V also in C-PCM and a vacuum, 9 runs (3 to 25 atoms): 18 to 1,046 s each on 4 vCPUs (AMD EPYC, Intel Xeon).", "search by a learned potential (OrbMol-v2) plus a model of solvation, 4 runs (12 to 13 atoms): 16 to 167 s each on 16 vCPUs (AMD EPYC).", "relaxation of the lowest candidates by B3LYP-D4 in C-PCM water, in PySCF, 5 runs (3 to 13 atoms): 17 to 130 s each on 4 vCPUs (AMD EPYC, Intel Xeon).", "vibrations by B3LYP-D4 in C-PCM water, in PySCF, 5 runs (3 to 13 atoms): 7 to 184 s each on 4 vCPUs (AMD EPYC, Intel Xeon).", "search by a learned potential (OrbMol-v2) plus a model of solvation, 2 runs (3 to 4 atoms): 10 to 60 s each on 4 vCPUs (AMD EPYC)."]}